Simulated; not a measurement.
{"series": "Sc on Pb's site in different crystals", "what_changes": "the host, in order of its band gap", "about": "These values are gathered from the members' own records, and the series may have further members that aren't given here. A pair of members is compared in the methods that have both. The methods disagree on it if two put it in opposite orders, each by more than any stated margin, and it's otherwise too close to tell if one is within that margin. Signs are counted likewise. A percentage is null where the mean size is within the margin. Agreement between methods doesn't show that they're right.", "quantities": [{"quantity": "the donor level, at which it stops being positive, in eV below the conduction-band bottom", "methods_and_checks": ["Each member is one guest atom in a supercell at one k-point, corrected for the cell's size, and usually by a larger cell in r²SCAN, which in narrow gaps has four. With VASP its structures were searched for in PBEsol and relaxed in r²SCAN, with rVV10 where that is named. The hybrids HSE06 and DD-RSH-CAM, in our DFT code, start mainly from those and from each other's, and r²SCAN's levels are set against HSE06's band edges, so the three aren't independent. Spin–orbit coupling is left out. Where an element has several sites, members may be on different ones. A value that isn't settled is left out, and the members' own records have further doubts. On 104 measured levels r²SCAN was 14% of the gap off on average, which passed our mark. It missed on 3d metals on a site and in Ge. On 105 measured levels HSE06 was 13% of the gap off on average, which passed our mark. It missed on 3d metals on a site, on interstitials and in Ge. On 98 measured levels DD-RSH-CAM was 16% of the gap off on average, which passed our mark. It missed on 3d metals on a site, on interstitials, in Ge, on single acceptors, on interstitial hydrogen and on 3d metals. The tests of the method as it's run here weren't blind: the calculation, and our rules for which values count, were refined after results on those cases had been seen, though nothing was fitted to them. In earlier blind tests against measurement, all three passed our mark on hydrogen and missed it on single donors, and r²SCAN passed it on 3d metals and missed it on single acceptors. A level in the gap is never negative, so the tally of signs says nothing here."], "members": [{"member": "PbS (Fm-3m)", "note": "A hydrogen-like model gives it in each method.", "r²SCAN+rVV10": 0.0, "HSE06": 0.0, "DD-RSH-CAM": 0.0}, {"member": "PbTiO3 (P4mm)", "note": "It rests on a trapped carrier's orbital in r²SCAN.", "r²SCAN": 0.09, "HSE06": 0.17, "DD-RSH-CAM": 0.86}, {"member": "Pb2ZrTiO6 (R3m)", "note": "None is counted, though there may be one, in r²SCAN. It isn't settled in HSE06 and DD-RSH-CAM."}], "agreement": {"margin": 0.05, "all methods": {"on_each_member's_sign": {"agree": 1, "disagree": 0, "too_close_to_tell": 1}, "on_each_pair's_order": {"agree": 1, "disagree": 0}}, "DD-RSH-CAM against HSE06": {"on_each_member's_sign": {"agree": 1, "disagree": 0, "too_close_to_tell": 1}, "on_each_pair's_order": {"agree": 1, "disagree": 0}, "mean_difference": 0.345, "mean_absolute_difference_as_percent_of_the_mean_size": 405.9, "mean_absolute_difference_in_changes_between_members_as_percent_of_their_mean_size": 405.9}}}, {"quantity": "formation energy from the elements at 0 K, with the Fermi level in mid-gap, in eV", "methods_and_checks": ["The guest comes from its element at 0 K, and any atom that it replaces returns to its own, so no compound limits their chemical potentials. The Fermi level is in the middle of HSE06's gap, and each method has its own lowest charge there. The elements have r²SCAN's structures and magnetic orders in each method, but for weak moments and moves worth under 0.05 eV, and any change that r²SCAN found in a larger supercell is added in each. Unless it's noted otherwise, the r²SCAN and rev-vdW-DF2 values are VASP's, shifted by our DFT code's difference from it on single points in r²SCAN. The HSE06 value comes from the same code and supercells as its levels, with no dispersion forces. The rev-vdW-DF2 value comes from single points in VASP on r²SCAN's structures and spins, at each charge within 0.5 eV of the lowest in r²SCAN. HSE06's and rev-vdW-DF2's formation energies haven't been checked against measurements."], "members": [{"member": "PbS (Fm-3m)", "note": "HSE06's value rests on elemental Sc, and a hybrid is poorly suited to a metal with partly filled d bands.", "r²SCAN+rVV10": -3.5, "HSE06": -3.73, "rev-vdW-DF2": -3.22}, {"member": "PbTiO3 (P4mm)", "note": "HSE06's value rests on elemental Sc, and a hybrid is poorly suited to a metal with partly filled d bands.", "r²SCAN": -5.04, "HSE06": -5.4, "rev-vdW-DF2": -4.74}, {"member": "Pb2ZrTiO6 (R3m)", "note": "HSE06's value rests on elemental Sc, and a hybrid is poorly suited to a metal with partly filled d bands.", "r²SCAN": -4.55, "HSE06": -4.85, "rev-vdW-DF2": -4.34}], "agreement": {"margin": 0.1, "all methods": {"on_each_member's_sign": {"agree": 3, "disagree": 0}, "on_each_pair's_order": {"agree": 3, "disagree": 0}}, "rev-vdW-DF2 against HSE06": {"on_each_member's_sign": {"agree": 3, "disagree": 0}, "on_each_pair's_order": {"agree": 3, "disagree": 0}, "mean_difference": 0.56, "mean_absolute_difference_as_percent_of_the_mean_size": 12.0, "mean_absolute_difference_in_changes_between_members_as_percent_of_their_mean_size": 9.0}, "r²SCAN against HSE06": {"on_each_member's_sign": {"agree": 2, "disagree": 0}, "on_each_pair's_order": {"agree": 1, "disagree": 0}, "mean_difference": 0.33, "mean_absolute_difference_as_percent_of_the_mean_size": 6.4, "mean_absolute_difference_in_changes_between_members_as_percent_of_their_mean_size": 10.9}}}]}